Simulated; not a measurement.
{"formula": "InGa3Sb4", "space_group": "P-43m", "property": "Pockels effect", "method": {"name": "r²SCAN perturbation theory for χ⁽²⁾, the Raman tensors and the Born charges, and r²SCAN+rVV10 finite displacements for the vibrations at Γ, in a clamped cell at 0 K and at low optical frequency", "program": "The DFT code, with our own scripts for combining those by Veithen, Gonze and Ghosez's formula", "known_error": "The error of these figures isn't known, since our tests against measurement counted no such run."}, "notes": ["A direction in square brackets is a lattice vector's.", "The remaining notes are on the crystal's structure and ground state.", "With spin–orbit coupling a gap in r²SCAN+rVV10 is usually too narrow, so it needn't be nearer the real one than the gap without."], "caution": "Some of these results are doubtful; see the notes after them.", "structure": {"cell": {"a": 6.211}, "sites": [["In", "1a", 0, 0, 0], ["Ga", "3c", 0, 0.5, 0.5], ["Sb", "4e", 0.2583, 0.2583, 0.2583]], "relaxed_in": "r²SCAN+rVV10", "starting_structure": "an ordered model of a disordered alloy, made by putting other elements into a structure from the Materials Project or the Crystallography Open Database and relaxing it with the learned potential PET-OMat"}, "values": {"largest_r_pm_per_V": null, "largest_n3r_pm_per_V": null, "largest_n3r_over_the_permittivity_along_the_field_pm_per_V": null}, "ground_state": {"method": "r²SCAN+rVV10", "program": "dft", "energy_above_hull_meV_per_atom": 14, "magnetic_order": "none"}, "notes_on_the_results": {"notes": ["This run failed a check, so its figures are only in these notes, as calculated, and aren't given as values. In r²SCAN+rVV10 the gap is only 0.19 eV, which is too small for us to rely on a response of third order. In r²SCAN+rVV10 the least direct gap is only 0.19 eV, which is too small for us to rely on a response of third order. In r²SCAN+rVV10 the least direct gap is only 0.19 eV, which is too small for us to rely on the response to a field.", "The electrons' response keeps r²SCAN's own gap, which is about 0.2 eV on its k-mesh, though a mesh can miss the band edges. The cell is clamped, as above its acoustic resonances, so the part that a piezoelectric strain adds is left out.", "r in pm/V, with its electrons' and its ions' parts in brackets, and x, y and z along a, b and c: r₄₁ = −7.76 (−10.4, +2.62), and symmetry gives the rest.", "The largest coefficient for any polarisation of the light and direction of the field is 8.96 pm/V, for light polarised along [111] and a field along [111]. The clamped permittivity along that field is 17.8.", "Of that coefficient, taken as positive, the electrons give +12.0 pm/V and the ions −3.02. The ions' largest parts come from the vibrations at 216 cm⁻¹ (−2.82 pm/V, with its kinetic energy 63% on Ga and 35% on Sb) and 184 cm⁻¹ (−0.34 pm/V, with 53% on In, 30% on Sb and 16% on Ga).", "The electrons' refractive index n at low frequency is 4.049. A field E changes the refractive index n by −n³rE/2.", "The product n³r reaches 595 pm/V, for about the same light and field as r.", "The ratio of n³r to the clamped permittivity along the field reaches 33.3 pm/V, for about the same light and field as r.", "Spin–orbit coupling, which this response leaves out, closes the crystal's calculated gap, and if it closes the real one these values don't hold.", "The remaining notes are on the crystal's structure and ground state.", "In r²SCAN+rVV10, a gap as narrow as this crystal's is often half the real one, or less."]}, "run_times": {"this_property": ["r²SCAN DFPT Raman tensors and χ⁽²⁾ with their ground state (8 atoms, 4×4×4 k-mesh, 9×9×9 k-mesh for the density and further k-points of its own for the field's response): 9.2 min on 16 vCPUs (AMD EPYC).", "r²SCAN+rVV10 finite-difference Γ-point phonons with their ground state (8 atoms, 256 k-points): 40 s on 16 vCPUs (AMD EPYC).", "r²SCAN DFPT permittivity and Born charges with their ground state (8 atoms, 256 k-points, 14×14×14 k-mesh for the density and further k-points of its own for the field's response): 31 s on 16 vCPUs (AMD EPYC).", "Together these used 2.8 vCPU-hours."]}}